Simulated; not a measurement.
{"series": "Core levels of the products of the adsorption of SiH2I2 on bare oxides", "what_changes": "the oxide", "about": "These values are gathered from the members' own records, and the series may have further members that aren't given here. A pair of members is compared in the methods that have both. The methods disagree on it if two put it in opposite orders, each by more than any stated margin, and it's otherwise too close to tell if one is within that margin. Signs are counted likewise. A percentage is null where the mean size is within the margin. Agreement between methods doesn't show that they're right.", "quantities": [{"quantity": "Si 2p3/2 binding energy from the clean face's vacuum level, in eV", "methods_and_checks": ["Plane-wave PAW DFT in VASP 6.6.1, as the difference of total energies with and without a core hole, corrected on a surface for the hole's periodic images. Each functional takes the same structure, which r²SCAN+rVV10 in our DFT code relaxed, mostly from a learned potential's proposal. Each element's binding energies are tied to one measured line, so the functionals' agreement on their size shows little, and it's their changes between members that test them. The runs have a frozen core, and on our test molecules r²SCAN's 2p shifts of Al, Si, P and S were on average 6 to 7% larger than all-electron PySCF's, by up to 0.6 eV, and some metals' were off by as large a share or more. A small shift whose initial- and final-state parts nearly cancel can be off by a larger one. A member with unlike atoms of an element gives the sort that its note names. Unless the quantity names an element, that atom can be of another element from one member to the next, as the one that binds comes first. Outside metals each face has its own zero, its vacuum level, so a change of binding energy between faces includes that of their potentials, and spectra wouldn't show it as it stands. Members can differ in their site and coverage, and their own records have the known errors."], "members": [{"member": "bare α-Al₂O₃(0001)", "note": "2p3/2 of Si in SiH, bonded to H, and to 3 O of the surface; its sort is unchecked against measurements", "r²SCAN": 106.66, "HSE06": 106.67, "PBEsol": 106.53}, {"member": "bare anatase TiO₂(101)", "note": "2p3/2 of Si in H2ISi, bonded to 2 H and I, and to O of the surface; its sort is unchecked against measurements", "r²SCAN": 107.04, "HSE06": 107.14, "PBEsol": 106.91}, {"member": "bare Cu₂O(111)", "note": "2p3/2 of Si in H2ISi, bonded to 2 H and I, and to O of the surface; its own record has a doubt; its sort is unchecked against measurements. Its energy was slow to settle, probably as electrons drifted into a level that the hole pulls down, so every functional's value may include some or all of that transfer.", "HSE06": 107.21, "PBEsol": 106.89}, {"member": "bare wurtzite ZnO(10-10)", "note": "2p3/2 of Si in H2ISi, bonded to 2 H and I, and to O of the surface; its sort is unchecked against measurements", "r²SCAN": 107.03, "HSE06": 107.13, "PBEsol": 106.88}, {"member": "bare β-Ga₂O₃(010)", "note": "2p3/2 of Si in SiH2, bonded to 2 H, and to 2 O of the surface; its sort is unchecked against measurements", "r²SCAN": 108.01, "HSE06": 108.11, "PBEsol": 107.8}, {"member": "bare monoclinic ZrO₂(-111)", "note": "2p3/2 of Si in H2ISi, bonded to 2 H and I, and to O of the surface; its sort is unchecked against measurements", "r²SCAN": 106.87, "HSE06": 106.97, "PBEsol": 106.78}, {"member": "bare bixbyite In₂O₃(111)", "note": "2p3/2 of Si in H2ISi, bonded to 2 H and I, and to O of the surface; its sort is unchecked against measurements", "r²SCAN": 107.44, "HSE06": 107.5, "PBEsol": 107.3}, {"member": "bare hexagonal La₂O₃(0001)", "note": "2p3/2 of Si in H2ISi, bonded to 2 H and I, and to O of the surface; its own record has a doubt; its sort is unchecked against measurements. Its energy was slow to settle, as La₂O₃'s is without a hole too.", "r²SCAN": 106.34, "HSE06": 106.45, "PBEsol": 106.23}]}, {"quantity": "shift from free SiH2I2's Si bonded to 2 H and 2 I, in eV", "methods_and_checks": ["Plane-wave PAW DFT in VASP 6.6.1, as the difference of total energies with and without a core hole, corrected on a surface for the hole's periodic images. Each functional takes the same structure, which r²SCAN+rVV10 in our DFT code relaxed, mostly from a learned potential's proposal. Each element's binding energies are tied to one measured line, so the functionals' agreement on their size shows little, and it's their changes between members that test them. The runs have a frozen core, and on our test molecules r²SCAN's 2p shifts of Al, Si, P and S were on average 6 to 7% larger than all-electron PySCF's, by up to 0.6 eV, and some metals' were off by as large a share or more. A small shift whose initial- and final-state parts nearly cancel can be off by a larger one. A member with unlike atoms of an element gives the sort that its note names. Unless the quantity names an element, that atom can be of another element from one member to the next, as the one that binds comes first. Outside metals each face has its own zero, its vacuum level, so a change of binding energy between faces includes that of their potentials, and spectra wouldn't show it as it stands. Members can differ in their site and coverage, and their own records have the known errors."], "members": [{"member": "bare α-Al₂O₃(0001)", "note": "2p3/2 of Si in SiH, bonded to H, and to 3 O of the surface; counted from free SiH2I2's Si bonded to 2 H and 2 I; its sort is unchecked against measurements", "r²SCAN": -1.37, "HSE06": -1.41, "PBEsol": -1.44}, {"member": "bare anatase TiO₂(101)", "note": "2p3/2 of Si in H2ISi, bonded to 2 H and I, and to O of the surface; counted from free SiH2I2's Si bonded to 2 H and 2 I; its sort is unchecked against measurements", "r²SCAN": -0.98, "HSE06": -0.93, "PBEsol": -1.06}, {"member": "bare Cu₂O(111)", "note": "2p3/2 of Si in H2ISi, bonded to 2 H and I, and to O of the surface; counted from free SiH2I2's Si bonded to 2 H and 2 I; its own record has a doubt; its sort is unchecked against measurements. Its energy was slow to settle, probably as electrons drifted into a level that the hole pulls down, so every functional's value may include some or all of that transfer.", "HSE06": -0.86, "PBEsol": -1.08}, {"member": "bare wurtzite ZnO(10-10)", "note": "2p3/2 of Si in H2ISi, bonded to 2 H and I, and to O of the surface; counted from free SiH2I2's Si bonded to 2 H and 2 I; its sort is unchecked against measurements", "r²SCAN": -1.0, "HSE06": -0.94, "PBEsol": -1.08}, {"member": "bare β-Ga₂O₃(010)", "note": "2p3/2 of Si in SiH2, bonded to 2 H, and to 2 O of the surface; counted from free SiH2I2's Si bonded to 2 H and 2 I; its sort is unchecked against measurements", "r²SCAN": -0.02, "HSE06": 0.03, "PBEsol": -0.17}, {"member": "bare monoclinic ZrO₂(-111)", "note": "2p3/2 of Si in H2ISi, bonded to 2 H and I, and to O of the surface; counted from free SiH2I2's Si bonded to 2 H and 2 I; its sort is unchecked against measurements", "r²SCAN": -1.15, "HSE06": -1.11, "PBEsol": -1.19}, {"member": "bare bixbyite In₂O₃(111)", "note": "2p3/2 of Si in H2ISi, bonded to 2 H and I, and to O of the surface; counted from free SiH2I2's Si bonded to 2 H and 2 I; its sort is unchecked against measurements", "r²SCAN": -0.59, "HSE06": -0.57, "PBEsol": -0.67}, {"member": "bare hexagonal La₂O₃(0001)", "note": "2p3/2 of Si in H2ISi, bonded to 2 H and I, and to O of the surface; counted from free SiH2I2's Si bonded to 2 H and 2 I; its own record has a doubt; its sort is unchecked against measurements. Its energy was slow to settle, as La₂O₃'s is without a hole too.", "r²SCAN": -1.68, "HSE06": -1.63, "PBEsol": -1.74}]}, {"quantity": "I 3d5/2 binding energy from the clean face's vacuum level, in eV", "methods_and_checks": ["Plane-wave PAW DFT in VASP 6.6.1, as the difference of total energies with and without a core hole, corrected on a surface for the hole's periodic images. Each functional takes the same structure, which r²SCAN+rVV10 in our DFT code relaxed, mostly from a learned potential's proposal. Each element's binding energies are tied to one measured line, so the functionals' agreement on their size shows little, and it's their changes between members that test them. The runs have a frozen core, and on our test molecules r²SCAN's 2p shifts of Al, Si, P and S were on average 6 to 7% larger than all-electron PySCF's, by up to 0.6 eV, and some metals' were off by as large a share or more. A small shift whose initial- and final-state parts nearly cancel can be off by a larger one. A member with unlike atoms of an element gives the sort that its note names. Unless the quantity names an element, that atom can be of another element from one member to the next, as the one that binds comes first. Outside metals each face has its own zero, its vacuum level, so a change of binding energy between faces includes that of their potentials, and spectra wouldn't show it as it stands. Members can differ in their site and coverage, and their own records have the known errors."], "members": [{"member": "bare α-Al₂O₃(0001)", "note": "3d5/2 of I, bonded to Al of the surface; its sort is unchecked against measurements", "r²SCAN": 623.64, "HSE06": 623.65, "PBEsol": 623.75}, {"member": "bare anatase TiO₂(101)", "note": "3d5/2 of I, bonded to Ti of the surface; its sort is unchecked against measurements", "r²SCAN": 623.88, "HSE06": 623.93, "PBEsol": 623.97}, {"member": "bare Cu₂O(111)", "note": "3d5/2 of I, bonded to Cu of the surface; its own record has a doubt; its sort is unchecked against measurements", "r²SCAN": 624.34, "HSE06": 624.35, "PBEsol": 624.43}, {"member": "bare wurtzite ZnO(10-10)", "note": "3d5/2 of I, bonded to 2 Zn of the surface; its sort is unchecked against measurements", "r²SCAN": 624.94, "HSE06": 624.95, "PBEsol": 624.99}, {"member": "bare β-Ga₂O₃(010)", "note": "3d5/2 of I, bonded to 2 Ga of the surface; its sort is unchecked against measurements", "r²SCAN": 626.16, "HSE06": 626.19, "PBEsol": 626.16}, {"member": "bare monoclinic ZrO₂(-111)", "note": "3d5/2 of I, bonded to 2 Zr of the surface; its sort is unchecked against measurements", "r²SCAN": 623.97, "HSE06": 624.02, "PBEsol": 624.08}, {"member": "bare bixbyite In₂O₃(111)", "note": "3d5/2 of I, bonded to 2 In of the surface; its sort is unchecked against measurements", "r²SCAN": 624.54, "HSE06": 624.53, "PBEsol": 624.62}, {"member": "bare hexagonal La₂O₃(0001)", "note": "3d5/2 of I, bonded to 3 La of the surface; its own record has a doubt; its sort is unchecked against measurements. Its energy was slow to settle, as La₂O₃'s is without a hole too.", "r²SCAN": 623.44, "HSE06": 623.49, "PBEsol": 623.52}], "agreement": {"margin": 0.1, "all methods": {"on_each_member's_sign": {"agree": 8, "disagree": 0}, "on_each_pair's_order": {"agree": 27, "disagree": 0, "too_close_to_tell": 1}}, "HSE06 against r²SCAN": {"on_each_member's_sign": {"agree": 8, "disagree": 0}, "on_each_pair's_order": {"agree": 27, "disagree": 0, "too_close_to_tell": 1}, "mean_difference": 0.025, "mean_absolute_difference_as_percent_of_the_mean_size": 0.0, "mean_absolute_difference_in_changes_between_members_as_percent_of_their_mean_size": 2.7}, "PBEsol against r²SCAN": {"on_each_member's_sign": {"agree": 8, "disagree": 0}, "on_each_pair's_order": {"agree": 27, "disagree": 0, "too_close_to_tell": 1}, "mean_difference": 0.0762, "mean_absolute_difference_as_percent_of_the_mean_size": 0.0, "mean_absolute_difference_in_changes_between_members_as_percent_of_their_mean_size": 4.0}}}, {"quantity": "shift from free SiH2I2's I bonded to Si, in eV", "methods_and_checks": ["Plane-wave PAW DFT in VASP 6.6.1, as the difference of total energies with and without a core hole, corrected on a surface for the hole's periodic images. Each functional takes the same structure, which r²SCAN+rVV10 in our DFT code relaxed, mostly from a learned potential's proposal. Each element's binding energies are tied to one measured line, so the functionals' agreement on their size shows little, and it's their changes between members that test them. The runs have a frozen core, and on our test molecules r²SCAN's 2p shifts of Al, Si, P and S were on average 6 to 7% larger than all-electron PySCF's, by up to 0.6 eV, and some metals' were off by as large a share or more. A small shift whose initial- and final-state parts nearly cancel can be off by a larger one. A member with unlike atoms of an element gives the sort that its note names. Unless the quantity names an element, that atom can be of another element from one member to the next, as the one that binds comes first. Outside metals each face has its own zero, its vacuum level, so a change of binding energy between faces includes that of their potentials, and spectra wouldn't show it as it stands. Members can differ in their site and coverage, and their own records have the known errors."], "members": [{"member": "bare α-Al₂O₃(0001)", "note": "3d5/2 of I, bonded to Al of the surface; counted from free SiH2I2's I bonded to Si; its sort is unchecked against measurements", "r²SCAN": -3.0, "HSE06": -3.0, "PBEsol": -2.9}, {"member": "bare anatase TiO₂(101)", "note": "3d5/2 of I, bonded to Ti of the surface; counted from free SiH2I2's I bonded to Si; its sort is unchecked against measurements", "r²SCAN": -2.76, "HSE06": -2.72, "PBEsol": -2.68}, {"member": "bare Cu₂O(111)", "note": "3d5/2 of I, bonded to Cu of the surface; counted from free SiH2I2's I bonded to Si; its own record has a doubt; its sort is unchecked against measurements", "r²SCAN": -2.3, "HSE06": -2.3, "PBEsol": -2.22}, {"member": "bare wurtzite ZnO(10-10)", "note": "3d5/2 of I, bonded to 2 Zn of the surface; counted from free SiH2I2's I bonded to Si; its sort is unchecked against measurements", "r²SCAN": -1.7, "HSE06": -1.69, "PBEsol": -1.66}, {"member": "bare β-Ga₂O₃(010)", "note": "3d5/2 of I, bonded to 2 Ga of the surface; counted from free SiH2I2's I bonded to Si; its sort is unchecked against measurements", "r²SCAN": -0.48, "HSE06": -0.45, "PBEsol": -0.49}, {"member": "bare monoclinic ZrO₂(-111)", "note": "3d5/2 of I, bonded to 2 Zr of the surface; counted from free SiH2I2's I bonded to Si; its sort is unchecked against measurements", "r²SCAN": -2.67, "HSE06": -2.63, "PBEsol": -2.57}, {"member": "bare bixbyite In₂O₃(111)", "note": "3d5/2 of I, bonded to 2 In of the surface; counted from free SiH2I2's I bonded to Si; its sort is unchecked against measurements", "r²SCAN": -2.1, "HSE06": -2.11, "PBEsol": -2.03}, {"member": "bare hexagonal La₂O₃(0001)", "note": "3d5/2 of I, bonded to 3 La of the surface; counted from free SiH2I2's I bonded to Si; its own record has a doubt; its sort is unchecked against measurements. Its energy was slow to settle, as La₂O₃'s is without a hole too.", "r²SCAN": -3.19, "HSE06": -3.15, "PBEsol": -3.13}], "agreement": {"margin": 0.1, "all methods": {"on_each_member's_sign": {"agree": 8, "disagree": 0}, "on_each_pair's_order": {"agree": 27, "disagree": 0, "too_close_to_tell": 1}}, "HSE06 against r²SCAN": {"on_each_member's_sign": {"agree": 8, "disagree": 0}, "on_each_pair's_order": {"agree": 27, "disagree": 0, "too_close_to_tell": 1}, "mean_difference": 0.0187, "mean_absolute_difference_as_percent_of_the_mean_size": 0.9, "mean_absolute_difference_in_changes_between_members_as_percent_of_their_mean_size": 2.5}, "PBEsol against r²SCAN": {"on_each_member's_sign": {"agree": 8, "disagree": 0}, "on_each_pair's_order": {"agree": 27, "disagree": 0, "too_close_to_tell": 1}, "mean_difference": 0.065, "mean_absolute_difference_as_percent_of_the_mean_size": 3.0, "mean_absolute_difference_in_changes_between_members_as_percent_of_their_mean_size": 4.1}}}, {"quantity": "shift from the substrate's own line, of a surface atom that the species has changed, in eV", "methods_and_checks": ["Plane-wave PAW DFT in VASP 6.6.1, as the difference of total energies with and without a core hole, corrected on a surface for the hole's periodic images. Each functional takes the same structure, which r²SCAN+rVV10 in our DFT code relaxed, mostly from a learned potential's proposal. Each element's binding energies are tied to one measured line, so the functionals' agreement on their size shows little, and it's their changes between members that test them. The runs have a frozen core, and on our test molecules r²SCAN's 2p shifts of Al, Si, P and S were on average 6 to 7% larger than all-electron PySCF's, by up to 0.6 eV, and some metals' were off by as large a share or more. A small shift whose initial- and final-state parts nearly cancel can be off by a larger one. A member with unlike atoms of an element gives the sort that its note names. Unless the quantity names an element, that atom can be of another element from one member to the next, as the one that binds comes first. Outside metals each face has its own zero, its vacuum level, so a change of binding energy between faces includes that of their potentials, and spectra wouldn't show it as it stands. Members can differ in their site and coverage, and their own records have the known errors."], "members": [{"member": "bare α-Al₂O₃(0001)", "note": "1s of surface O bonded to 2 Al, and to Si of the species; its sort is unchecked against measurements", "r²SCAN": 1.21, "HSE06": 1.23, "PBEsol": 1.13}, {"member": "bare anatase TiO₂(101)", "note": "2p3/2 of surface Ti bonded to 5 O, and to I of the species; the mean of 1 at -0.24 and 1 at -0.20 in r²SCAN; its own record has a doubt; its sort is unchecked against measurements. At least one line's energy was slow to settle, probably as electrons drifted into a level that the hole pulls down, so every functional's value may include some or all of that transfer.", "HSE06": -0.29, "PBEsol": -0.2}, {"member": "bare Cu₂O(111)", "note": "2p3/2 of surface Cu bonded to O, and to I of the species; its own record has a doubt; its sort is unchecked against measurements", "r²SCAN": 0.42, "HSE06": 0.44, "PBEsol": 0.4}, {"member": "bare wurtzite ZnO(10-10)", "note": "2p3/2 of surface Zn bonded to 3 O, and to I of the species; the mean of 1 at 0.32 and 2 at 0.75 in r²SCAN; its sort is unchecked against measurements", "r²SCAN": 0.61, "HSE06": 0.62, "PBEsol": 0.59}, {"member": "bare β-Ga₂O₃(010)", "note": "2p3/2 of surface Ga bonded to 3 O, and to I of the species; the mean of 1 at -0.25 and 2 at 0.43 in r²SCAN; its sort is unchecked against measurements", "r²SCAN": 0.2, "HSE06": 0.19}, {"member": "bare monoclinic ZrO₂(-111)", "note": "3d5/2 of surface Zr bonded to 6 O, and to I of the species; its sort is unchecked against measurements", "r²SCAN": -0.04, "HSE06": -0.05, "PBEsol": -0.05}, {"member": "bare bixbyite In₂O₃(111)", "note": "3d5/2 of surface In bonded to 5 O, and to I of the species; the mean of 1 at -0.15 and 1 at 0.18 in r²SCAN; its sort is unchecked against measurements", "r²SCAN": 0.01, "HSE06": -0.01, "PBEsol": 0.03}, {"member": "bare hexagonal La₂O₃(0001)", "note": "1s of surface O bonded to 3 La, and to Si of the species; its own record has a doubt; its sort is unchecked against measurements. Its energy was slow to settle, as La₂O₃'s is without a hole too.", "r²SCAN": 2.46, "HSE06": 2.51, "PBEsol": 2.23}]}]}